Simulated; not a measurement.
{"property": "XPS core-level shifts at a defect", "host": "α-quartz SiO₂", "formula": "SiO2", "space_group": "P3_221", "defect": "Ge on a site of Si next to an interstitial O", "symbol": "Ge_Si–O_i(0)", "charge": 0, "series": ["Core-level shifts of Ge in α-quartz SiO₂", "Core-level shifts of the host's atoms around a guest on a site of Si next to an interstitial O in α-quartz SiO₂"], "method": "Every value is calculated by DFT, and not measured, in the plane-wave PAW program VASP 6.6.1. The cell has 144 sites, on a lattice from r²SCAN in our DFT code, with one mean-value k-point, a cutoff of 410 eV, a finer grid for the density than usual and the PAW files Ge_d_GW, O and Si_GW. The start is the lowest state of this charge in an earlier search of many sites, shapes and spins, in r²SCAN and HSE06. Its relaxation is in the meta-GGA r²SCAN, as a closed shell. That state's bonds, charges and core levels are used to choose at most three atoms, within 5.5 Å of the defect. On that structure, r²SCAN, the screened hybrid HSE06 and the GGA PBEsol give each one's binding energy as the difference of two total energies (ΔSCF), without and with a whole core hole. Its electron leaves the cell, the valence electrons relax, and the atoms and the other core electrons are held. The hole has no spin, and there is no spin–orbit coupling. Such an energy holds a constant of the PAW file, so only its shift is given, from a reference in the same supercell. Our own code aligns each cell with the perfect one by its far atoms' core levels, and takes out the potential of a charged defect's images, as Kumagai and Oba's point charges (Phys. Rev. B 89, 195205) in the crystal's calculated static permittivity. Bader charges are from critic2, with the smooth valence density summed in the whole density's basins, so they can differ from all-electron ones. The warm-ups start from neutral atoms' density, which in a charged cell draws a harmless warning from VASP's mixer (BRMIX).", "definitions": "A positive shift is to a higher binding energy. It's that between two peaks of one sample, with one Fermi level, in the limit of few defects. A defect that moves the Fermi level also moves all the peaks together, which isn't counted. A charged defect's own potential is counted, with no screening by free carriers or by a nearby defect of the other sign. The initial-state part is from the Kohn–Sham core level in the ground state, and the screening part is the rest, which is negative where the electrons screen the hole better than at the reference. The final state is the one that an SCF with a closed shell reached, and there are no satellites, widths or intensities. Few atoms lie beside a dilute defect, so a shift doesn't show that its peak could be seen. A small v is a vacancy.", "lab_check": "This method missed its lab check, whose mark was a mean miss of 25%. On 36 shifts of a host's atom with one or two known bonds changed, r²SCAN's mean miss was 0.63 eV, or 56% of the measured shifts' mean size (59% in HSE06 and 52% in PBEsol). Of the 34 that were measured at 0.3 eV or more, it gave 33 the right sign and 1 almost no shift, but it gave the smaller shift of Si–H in silicon the wrong sign. All are lines of O, C, Si, Ge or As, so no metal's line was checked, and none was measured at a lone defect in a bulk crystal. They are of the same bond at a surface, at an interface or in a film, where its strain, screening and charge differ. Our shift was too large in 13 of the 14 where our defect was charged (mostly O–H), and too small in 15 of the 22 where it was neutral. On 6 shifts between two forms of a guest, mostly in heavily doped or implanted samples, r²SCAN's mean miss was 2.55 eV (89%), with every sign right. Most of that miss is from two shifts in SiO₂ between forms of opposite charge, which it made about 2.5 times too large.", "known_error": "In our tests in r²SCAN, a cell about twice as large moved 35 shifts at 16 charged defects by a mean 0.02 eV (1.5% of their mean size) and at most 0.08, and 12 shifts at 6 neutral ones by a mean 0.04 eV (6%) and at most 0.15, at a deep defect in silicon. A cutoff of 600 eV with harder PAW files for the light elements moved 20 shifts by a mean 0.01 eV (0.7%). Like atoms' core levels in the perfect cells differ by up to 0.04 eV, and mostly by under 0.01, so a shift of under 0.1 eV means little. Searching 61 defects again, with three times the random moves, found a lower state at 7 of their 183 stable charges (4%).", "lines": [{"line": "Ge 2p", "atom": "Ge1", "which": "the defect's own Ge", "neighbours_in_r²SCAN": "4 O at 1.73 to 1.77 Å", "Bader_charge_in_r²SCAN_e": 2.54, "against": "the line of Ge_Si(0) in the same crystal", "shift_eV": {"r²SCAN": -0.05, "HSE06": -0.03, "PBEsol": -0.06}, "agreement_between_methods": "The three methods agree that it's within 0.1 eV of zero. They span 0.03 eV.", "parts_in_r²SCAN_eV": {"initial_state": 0.05, "screening": -0.1}, "alignment_and_images_included_in_r²SCAN_eV": 0.03, "reference_sites_in_r²SCAN": [{"neighbours": "4 O at 1.73 to 1.74 Å", "Bader_charge_e": 2.58}]}, {"line": "O 1s", "atom": "O2", "which": "part of the defect itself, on no site of O's own or sharing one", "neighbours_in_r²SCAN": "1 O at 1.48 Å and 1 Si at 1.66 Å", "Bader_charge_in_r²SCAN_e": -0.81, "against": "the line of O in the perfect crystal", "note": "With the hole the lowest empty level lies only 0.19 eV in PBEsol above the highest filled one, at this k-point. So some charge may have fallen towards that hole, or another final state may lie close by, and this shift is less sure.", "shift_eV": {"r²SCAN": 0.86, "HSE06": 1.0, "PBEsol": 0.83}, "agreement_between_methods": "The three methods agree on the sign. They span 0.17 eV, or 19% of their mean size.", "parts_in_r²SCAN_eV": {"initial_state": 1.39, "screening": -0.53}, "alignment_and_images_included_in_r²SCAN_eV": 0.02, "reference_sites_in_r²SCAN": [{"neighbours": "2 Si at 1.61 to 1.62 Å", "Bader_charge_e": -1.63}]}, {"line": "O 1s", "atom": "O3", "which": "of the O at and around the defect, the one with the largest initial-state shift, which is bonded to the defect's own O", "neighbours_in_r²SCAN": "1 O at 1.48 Å and 1 Ge at 1.77 Å", "Bader_charge_in_r²SCAN_e": -0.67, "against": "the line of O in the perfect crystal", "shift_eV": {"r²SCAN": 0.82, "HSE06": 0.97, "PBEsol": 0.84}, "agreement_between_methods": "The three methods agree on the sign. They span 0.15 eV, or 17% of their mean size.", "parts_in_r²SCAN_eV": {"initial_state": 1.68, "screening": -0.86}, "alignment_and_images_included_in_r²SCAN_eV": 0.02, "reference_sites_in_r²SCAN": [{"neighbours": "2 Si at 1.61 to 1.62 Å", "Bader_charge_e": -1.63}]}], "structure_in_r²SCAN": {"shape": "One Ge lies on a 4-fold site of Si, with 4 O at 1.73 to 1.77 Å. One O lies 0.87 Å from a 2-fold site of O, with 1 O at 1.48 Å and 1 Si at 1.66 Å. Those two atoms are 2.51 Å apart. Of the host's other atoms, these have drawn apart: Si–O from 1.62 to 2.35 Å.", "largest_force_eV_per_Å": 0.02, "triplet_above_the_closed_shell_at_this_structure_and_k_point_eV": 4.03, "nearest_and_most_shifted_atoms": {"columns": "atom, x, y and z (Å from the defect's middle), Bader charge (e), and initial-state shift (eV; Ge 2p, O 1s and Si 2p) from its own site in the perfect crystal, or for one of the defect's own atoms from its reference", "rows": ["Ge1 -0.939 -0.455 -0.697 +2.54 +0.05", "O2 0.939 0.455 0.697 -0.81 +1.39", "O3 0.822 -0.368 -0.533 -0.67 +1.68", "Si4 1.862 -0.614 1.561 +3.24 -0.05", "O5 -1.485 1.129 -1.135 -1.45 +0.29", "O6 -1.759 -0.972 0.740 -1.44 +0.37", "O7 -1.015 -1.664 -1.943 -1.44 +0.28", "O8 2.037 0.282 2.883 -1.62 +0.01", "O9 3.226 -0.916 0.767 -1.62 +0.09", "O10 1.116 -1.990 1.923 -1.62 +0.14", "O11 0.665 3.400 0.679 -1.63 -0.15", "Si12 0.148 -2.718 -2.378 +3.25 -0.01", "Si13 -2.373 1.687 -2.371 +3.25 -0.02", "Si14 -3.248 -0.678 1.322 +3.25 +0.05", "O15 -1.329 2.232 1.899 -1.63 -0.08", "O16 3.563 0.956 -1.120 -1.63 -0.02", "O17 1.757 0.474 -3.035 -1.63 -0.12"]}, "references": {"Ge_Si(0)": "One Ge lies on a 4-fold site of Si, with 4 O at 1.73 to 1.74 Å."}, "primitive_cell_Å": ["4.9192 0.0000 0.0000", "-2.4596 4.2602 0.0000", "0.0000 0.0000 5.4160"], "supercell_matrix": [[-2, 1, 0], [-2, -3, 0], [2, 1, 2]], "nearest_image_Å": 13}, "run_times": ["r²SCAN relaxation in VASP, with core levels and a triplet's single point, 2 runs (144 to 145 atoms): 665 to 1,355 s each on 16 vCPUs (AMD EPYC).", "r²SCAN relaxation of the perfect cell in VASP, with core levels (144 atoms): 308 s on 16 vCPUs (AMD EPYC).", "r²SCAN single point in VASP, and its Bader charges in critic2, 3 runs (144 to 145 atoms): 343 to 445 s each on 16 vCPUs (AMD EPYC).", "r²SCAN single points without a core hole and with each, in VASP, from a semilocal warm-up, 3 runs (144 to 145 atoms): 367 to 659 s each on 16 vCPUs (AMD EPYC).", "HSE06 single point without a core hole, in VASP, from a semilocal warm-up, 3 runs (144 to 145 atoms): 564 to 890 s each on 16 vCPUs (AMD EPYC, Intel Xeon).", "HSE06 single point with a core hole, in VASP, from a semilocal warm-up, 5 runs (144 to 145 atoms): 534 to 984 s each on 16 vCPUs (AMD EPYC, Intel Xeon).", "PBEsol single points without a core hole and with each, in VASP, from a semilocal warm-up, 3 runs (144 to 145 atoms): 124 to 261 s each on 16 vCPUs (AMD EPYC, Intel Xeon).", "PBEsol single point without a core hole, in VASP, from a semilocal warm-up (144 atoms): 79 s on 16 vCPUs (Intel Xeon)."]}